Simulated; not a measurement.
{"title": "On amorphous Al₂O₃ with 7.2 F per nm², one Al atom takes 1 HCOO in exchange for the surface's halide", "sort": "ligand exchange", "process": "A model of a step in thermal atomic layer etching. Materials and reagents are varied systematically, so this pair needn't be a known or workable etch.", "surface": "amorphous Al₂O₃ with 7.2 F per nm². The reacting atom is one of the top Al atoms, chosen for its bonds to F. It starts with 2 O and 2 F as neighbours, of which 1 F is terminal.", "notation": "Each energy is that of its equation's right side less the left, so it's negative where energy is released. What isn't in square brackets is a gas.", "series": [{"series": "On fluorides and fluorinated surfaces, a metal atom takes 1 HCOO in exchange for the surface's halide", "what_changes": "the surface", "here": "amorphous Al₂O₃ with 7.2 F per nm²"}, {"series": "On surfaces of Al₂O₃ that end in a halide, a metal atom takes 1 HCOO in exchange for the surface's halide", "what_changes": "the face or the site", "here": "amorphous Al₂O₃ with 7.2 F per nm²"}, {"series": "On amorphous Al₂O₃ with 7.2 F per nm², one Al atom takes 1 of an anionic ligand in exchange for the surface's halide", "what_changes": "the ligand", "here": "HCOO"}, {"series": "On amorphous Al₂O₃ with 7.2 F per nm², one Al atom takes one HCOO after another", "what_changes": "their number", "here": 1}], "method": {"slab": "The slab was cut from a glass that the learned potential PET-MAD-S 1.6 quenched from the melt, and that r²SCAN+rVV10 relaxed to zero stress. Its lower part is held, and carries three split water molecules. That potential placed the water, and annealed the slab, and r²SCAN+rVV10 then chose among several forms. The top's F atoms took the places of the hydroxyls from four split water molecules. A search with that potential then led to a lower form of its top, which DFT confirmed and relaxed. For this record DFT relaxed all but the 52 held atoms of the slab's 103 (Al₃₆H₆O₅₃F₈), in a periodic cell of 10.36 by 10.70 Å at 90° (1.11 nm²) that is 30 Å high.", "dft": "Plane-wave PAW DFT in our DFT code, with a cutoff of 570 eV (around which the plane waves fade out), the Γ point alone, Gaussian smearing of 0.02 eV and a dipole correction. Each gas is one molecule in a box, at the same cutoff. Structures were converged on r²SCAN+rVV10's own forces, to 0.03 eV/Å unless a doubt says otherwise, by our optimiser, in which a learned potential only chooses the next point. Each energy is then a single point with a search for lower electronic states, magnetic ones included. The values in HSE06-D3(BJ), rev-vdW-DF2, RPBE and ωB97M-V are such single points on r²SCAN+rVV10's structures, and not those methods' own minima or saddles. RPBE has no dispersion term, so can put a state that dispersion binds, as it does a large adsorbed molecule, far too high.", "search": "Each changed surface was searched with the potential PET-MAD-S 1.6, learned from r²SCAN without spin, with D3(BJ) added, in 144 to 576 relaxations from random starts, short hot dynamics, ligands placed anew and hops of anions. Only forms in which every ligand is whole and bonded to the reacting atom, and no other metal atom has moved by over 1.6 Å, were counted. Those counts include a deeper search, from new starts and with more moves of anions, for the surface without its Al atom and 3 F. More starts were then made from these states' forms and their relatives' (with other ligands, or more or fewer, on this slab or a like one), and most were first relaxed and ranked with a second learned potential. Such a start led DFT to the given form of [the surface with 1 HCOO on its Al atom and 1 F fewer]. This record's counts and times leave out that ranking, and the starts that weren't kept. Molecules' shapes and spins were searched with the learned potential OrbMol-v2. DFT relaxed the lowest one or few of each, and its own lowest is given. A lower form may exist."}, "known_errors": ["This sort missed our check against the temperatures at which chlorosilanes and TiCl₄ begin to etch fluoride powders, which tests only an order. Over 17 cases, the energy of an atom's whole removal from one flat face in r²SCAN+rVV10 put 28 of 38 like pairs (74%) in the measured order, where the mark was 75% and chance gives 50%. Those cases rest on seven slabs, and no other ligand or sort of surface was tested.", "A search with twice the effort and another seed led DFT to a form of one of the changed surfaces over 0.1 eV lower in 11 of 46 repeated cases (by up to 1.33 eV). Those repeats were made without any deeper search. On halides, slabs with 1.5 to 2.1 times the atoms changed 12 cases' energies by 0.076 eV on average (2.1% of their mean size), and by at most 0.22. VASP, on the same structures and where it found the same total moments, changed 26 cases' energies by 0.035 eV on average (1.3% of their mean size), and by at most 0.18. A finer k-mesh changed 24 cases' energies by 0.007 eV on average (0.2% of their mean size), and by at most 0.08.", "With two or more ligands on the atom, one search alone can miss a far lower form. ", "Molecules and crystals passed our check of the changes between like cases, against measured or tabulated enthalpies, which include the vibrations that these energies lack. r²SCAN+rVV10's mean errors, with their shares of the enthalpies' mean size, were 0.17 eV (5%) for 19 sublimations of halides, 0.10 eV (9%) for 13 gaseous dimers and adducts, 0.31 eV (33%) for 9 gas reactions that each exchange two to four F for Cl (half of it from InF₃ alone) and 0.33 eV (35%) for 4 reactions that form gaseous acetylacetonates. In the first two groups its values mostly lie above the enthalpies. On r²SCAN+rVV10's structures the four shares were 4, 8, 50 and 52% in HSE06-D3(BJ); 11, 10, 39 and 46% in rev-vdW-DF2; 43, 42, 41 and 53% in RPBE; 4, 5, 35 and 24% in ωB97M-V.", "Energies are electronic ones, extrapolated to no smearing, with no zero-point, thermal or entropy terms and no spin–orbit coupling. They hold for this slab and coverage, and the slab's size wasn't varied for this case.", "These are differences between minima. No barrier was calculated, nor any decomposition of the ligands, and each gas is the one written molecule, though some would condense or form larger ones."], "doubts": ["This is one patch of 1.1 nm² of one glass, whose sites differ from each other and from other patches'."], "values": [{"quantity": "energy to take up the last ligand from its acid", "definition": "[the starting surface] + HCOOH → [the surface with 1 HCOO on its Al atom and 1 F fewer] + HF", "eV": {"r²SCAN+rVV10": -0.59, "HSE06-D3(BJ)": -0.55, "rev-vdW-DF2": -0.6, "RPBE": -0.41, "ωB97M-V": -0.71}, "agreement": "The 4 methods with dispersion agree on the sign, and span 0.16 eV, or 27% of r²SCAN+rVV10's value. RPBE, without dispersion, has the same sign as r²SCAN+rVV10."}, {"quantity": "energy for the atom to leave with its ligands", "definition": "[the surface with 1 HCOO on its Al atom and 1 F fewer] → [the surface without its Al atom and 3 F] + AlF₂(HCOO)", "eV": {"r²SCAN+rVV10": 3.56, "HSE06-D3(BJ)": 3.42, "rev-vdW-DF2": 3.1, "RPBE": 1.99, "ωB97M-V": 3.53}, "agreement": "The 4 methods with dispersion agree on the sign, and span 0.46 eV, or 13% of r²SCAN+rVV10's value. RPBE, without dispersion, has the same sign as r²SCAN+rVV10."}, {"quantity": "energy for the atom to leave as its plain halide", "definition": "[the starting surface] → [the surface without its Al atom and 3 F] + AlF₃", "eV": {"r²SCAN+rVV10": 3.32, "HSE06-D3(BJ)": 3.21, "rev-vdW-DF2": 2.76, "RPBE": 1.75, "ωB97M-V": 3.16}, "agreement": "The 4 methods with dispersion agree on the sign, and span 0.56 eV, or 17% of r²SCAN+rVV10's value. RPBE, without dispersion, has the same sign as r²SCAN+rVV10."}, {"quantity": "energy of the whole removal from this site", "definition": "[the starting surface] + HCOOH → [the surface without its Al atom and 3 F] + AlF₂(HCOO) + HF", "eV": {"r²SCAN+rVV10": 2.97, "HSE06-D3(BJ)": 2.87, "rev-vdW-DF2": 2.5, "RPBE": 1.58, "ωB97M-V": 2.82}, "agreement": "The 4 methods with dispersion agree on the sign, and span 0.47 eV, or 16% of r²SCAN+rVV10's value. RPBE, without dispersion, has the same sign as r²SCAN+rVV10."}], "notes": ["With 1 HCOO, the Al atom has moved 2.7 Å from its site."], "states": {"about": "All of these are r²SCAN+rVV10's, unless a key names another method. An atom's number is its place in the cell, and a bonded neighbour is any atom within about 1.3 times the sum of the covalent radii. A slab's gap and edges are those of the whole thin slab at its k-points, surface states and underside included, so they aren't the material's own. Where a molecule has no bound empty level, its LUMO is a state of its box. The dipole is the whole cell's, and is positive where its positive end is on top. Numbers differ from state to state. Positions are those of the reacting atom, its ligands and their bonded neighbours, or of the atoms around a vacancy, with the vacuum along +z.", "each": [{"state": "the starting surface", "formula": "Al₃₆H₆O₅₃F₈", "bonded_neighbours_Å": {"Al84": "F101 1.64, F100 1.75, O86 1.78, O87 1.80"}, "bonds_that_tie_it_to_the_surface_Å": {"Al84": [1.75, 1.78, 1.8]}, "bader_charges_e": {"Al84": 2.6}, "gap_eV": {"r²SCAN+rVV10": 4.63, "HSE06-D3(BJ)": 5.66}, "band_edges_from_the_vacuum_eV": {"r²SCAN+rVV10": {"highest_filled": -8.27, "lowest_empty": -3.63}, "HSE06-D3(BJ)": {"highest_filled": -9.13, "lowest_empty": -3.47}}, "dipole_e_Å": -1.2, "positions_Å": "Al84 7.92 0.13 15.73; O86 7.71 1.89 15.75; O87 6.61 -0.63 14.77; F100 9.49 0.29 14.96; F101 8.12 -0.68 17.14"}, {"state": "the surface with 1 HCOO on its Al atom and 1 F fewer", "formula": "Al₃₆CH₇O₅₅F₇", "other_starts_relaxed_by_dft_lie_higher_by_eV": [0.33, 0.33, 0.61, 0.7], "bonded_neighbours_Å": {"Al84": "F100 1.64, F102 1.75, O103 1.77, O87 1.77"}, "bonds_that_tie_it_to_the_surface_Å": {"Al84": [1.75, 1.77]}, "ligands'_bonds_to_metal_atoms_Å": ["HCOO: O103–Al84 1.77, O105–Al89 1.87"], "rise_from_its_starting_place_Å": 0.68, "bader_charges_e": {"Al84": 2.62, "O103": -1.4, "O105": -1.33, "sum over the ligands": -0.86}, "gap_eV": {"r²SCAN+rVV10": 4.52, "HSE06-D3(BJ)": 5.56}, "band_edges_from_the_vacuum_eV": {"r²SCAN+rVV10": {"highest_filled": -7.5, "lowest_empty": -2.98}, "HSE06-D3(BJ)": {"highest_filled": -8.35, "lowest_empty": -2.79}}, "dipole_e_Å": -0.78, "positions_Å": "Al84 5.75 -1.40 16.41; O87 6.41 -0.93 14.84; Al89 7.60 -5.00 15.48; F100 5.52 0.01 17.21; F102 4.19 -2.15 16.14; O103 6.54 -2.55 17.49; C104 6.78 -3.71 17.93; O105 7.09 -4.72 17.26; H106 6.72 -3.84 19.01"}, {"state": "HCOOH", "formula": "CH₂O₂", "bonded_neighbours_Å": {"H1": "O2 0.97"}, "bader_charges_e": {"H1": 0.59, "O4": -1.21}}, {"state": "HF", "formula": "HF", "bonded_neighbours_Å": {"H1": "F2 0.92"}, "bader_charges_e": {"H1": 0.72, "F2": -0.72}}, {"state": "the surface without its Al atom and 3 F", "formula": "Al₃₅H₆O₅₃F₅", "other_starts_relaxed_by_dft_lie_higher_by_eV": [0.28, 0.71], "bonded_neighbours_Å": {"O84": "Al82 1.69, Al75 1.70", "Al82": "O74 1.68, O84 1.69, O53 1.78, O85 1.92", "Al72": "O74 1.68, O78 1.76, O70 1.80, O59 1.88", "O85": "Al60 1.76, Al51 1.79, Al82 1.92", "Al63": "O77 1.72, O52 1.79, O66 1.80, O48 1.81", "Al60": "O67 1.76, O85 1.76, O47 1.77, O48 1.79", "Al62": "O80 1.75, O67 1.79, O53 1.79, O69 1.83", "Al51": "O85 1.79, O38 1.80, O64 1.82, O59 1.85"}, "gap_eV": {"r²SCAN+rVV10": 4.07, "HSE06-D3(BJ)": 5.1}, "dipole_e_Å": -1.22, "positions_Å": "Al51 5.98 -0.50 11.75; Al60 8.16 1.92 12.06; Al62 6.11 3.45 13.72; Al63 11.06 1.40 13.57; Al72 7.09 -2.19 13.90; Al82 6.81 0.66 14.44; O84 8.17 1.27 15.23; O85 7.17 0.56 12.56"}, {"state": "AlF₂(HCOO)", "formula": "AlCHO₂F₂", "bonded_neighbours_Å": {"Al1": "F3 1.63, F2 1.63, O4 1.88, O6 1.88, C5 2.19"}, "bader_charges_e": {"Al1": 2.59, "F2": -0.87, "F3": -0.87, "O4": -1.32, "O6": -1.32}, "homo_lumo_gap_eV": {"r²SCAN+rVV10": 6.62, "HSE06-D3(BJ)": 7.98}, "positions_Å": "Al1 8.51 8.98 8.03; F2 8.65 9.88 9.39; F3 9.16 9.49 6.62; O4 8.69 7.13 8.33; C5 7.44 7.07 8.10; O6 6.84 8.15 7.84; H7 6.91 6.11 8.14"}, {"state": "AlF₃", "formula": "AlF₃", "bonded_neighbours_Å": {"Al1": "F4 1.63, F3 1.63, F2 1.63"}, "bader_charges_e": {"Al1": 2.6, "F4": -0.87}}]}, "run_times": ["r²SCAN+rVV10 relaxation in our DFT code, with the learned potential PET-MAD choosing the steps, 12 runs (99 to 106 atoms): 34 to 185 s each on 16 vCPUs (AMD EPYC, AMD EPYC 9755, Intel Xeon, Intel Xeon 6975P-C).", "r²SCAN+rVV10 single point in our DFT code, with a search for lower electronic states, 12 runs (99 to 106 atoms): 38 to 121 s each on 16 vCPUs (AMD EPYC, AMD EPYC 9755, Intel Xeon, Intel Xeon 6975P-C).", "search for low forms with the learned potential PET-MAD and D3(BJ), 5 runs (99 to 106 atoms): 1,199 to 3,803 s each on 16 vCPUs (AMD EPYC).", "search for low forms with the learned potential PET-MAD and D3(BJ) (103 atoms): 2,153 s on 32 vCPUs (Intel Xeon).", "rev-vdW-DF2 single point in our DFT code, with a search for lower electronic states, 4 runs (99 to 106 atoms): 43 to 75 s each on 16 vCPUs (AMD EPYC, AMD EPYC 9755, Intel Xeon).", "RPBE single point in our DFT code, with a search for lower electronic states, 4 runs (99 to 106 atoms): 21 to 44 s each on 16 vCPUs (AMD EPYC, AMD EPYC 9755).", "HSE06-D3(BJ) single point in our DFT code, with a search for lower electronic states, 2 runs (99 to 103 atoms): 13 to 14 s each on one H200.", "ωB97M-V single point in our DFT code, with a search for lower electronic states, 2 runs (99 to 103 atoms): 22 to 26 s each on one H200.", "HSE06-D3(BJ) single point in our DFT code, with a search for lower electronic states (106 atoms): 14 s on one H100.", "ωB97M-V single point in our DFT code, with a search for lower electronic states (106 atoms): 25 s on one H100.", "search for a molecule's low forms with the learned potential OrbMol-v2, 4 runs (2 to 7 atoms): 11 to 21 s each on 8 vCPUs (AMD EPYC).", "r²SCAN+rVV10 relaxation of a molecule in our DFT code, with the learned potential OrbMol-v2 choosing the steps, 4 runs (2 to 7 atoms): 12 to 19 s each on 16 vCPUs (AMD EPYC).", "r²SCAN+rVV10 single point of a molecule in our DFT code, with a search for lower electronic states, 4 runs (2 to 7 atoms): 29 to 40 s each on 8 vCPUs (AMD EPYC).", "rev-vdW-DF2 single point of a molecule in our DFT code, with a search for lower electronic states, 4 runs (2 to 7 atoms): 18 to 24 s each on 8 vCPUs (AMD EPYC).", "RPBE single point of a molecule in our DFT code, with a search for lower electronic states, 4 runs (2 to 7 atoms): 9 to 13 s each on 8 vCPUs (AMD EPYC).", "HSE06-D3(BJ) single point of a molecule in our DFT code, with a search for lower electronic states, 4 runs (2 to 7 atoms): 19 to 30 s each on 8 vCPUs (AMD EPYC).", "ωB97M-V single point of a molecule in our DFT code, with a search for lower electronic states, 3 runs (2 to 5 atoms): 63 to 72 s each on 8 vCPUs (AMD EPYC).", "a run of our DFT code that needed more memory (7 atoms): 38 s on 8 vCPUs (AMD EPYC).", "ωB97M-V single point of a molecule in our DFT code, with a search for lower electronic states (7 atoms): 19 s on one H200.", "HSE06-D3(BJ) single point in our DFT code, with a search for lower electronic states (99 atoms): 328 s on 16 vCPUs (Intel Xeon).", "ωB97M-V single point in our DFT code, with a search for lower electronic states (99 atoms): 531 s on 16 vCPUs (Intel Xeon)."]}